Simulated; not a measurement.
{"formula": "Rb3Al2(PO4)3", "space_group": "Cmc2_1", "property": "phonon spectrum", "method": {"name": "harmonic phonons by finite displacements in r²SCAN", "program": "The DFT code for the forces and phonopy 4.13 for the interpolation, with our own scripts for the force constants and sums", "known_error": "In our tests of r²SCAN on insulators without moments, the highest optical frequency at Γ, without any longitudinal shift, was typically 1.3% from the measured one (91 crystals) and the entropy at 298 K 1.2% (62), with nine in ten within about 6 and 4%, but one soft polar mode was 30% too low."}, "notes": ["The force constants are from frozen waves at 6 distinct wavevectors, on a superlattice that is at least 17 Å across.", "The LO–TO splitting is from Born charges and ε∞ found by perturbation theory with r²SCAN.", "The optical frequencies at Γ are without the shift of the longitudinal modes.", "The sums over the modes are given whether or not the crystal survives to each temperature, and leave out anharmonicity and thermal expansion.", "An instability between the calculated wavevectors could be missed, as could a weak one to a uniform strain.", "The Debye temperature is that of a Debye spectrum with the same mean frequency, and can lie far from the usual one, which rests on the sound waves.", "The dispersion's lines are in the reciprocal axes of the conventional cell, and run from Γ up to the wave that doubles the primitive cell. A point with * is interpolated, which is least sure for the lowest branches, and can make a real mode imaginary. At ζ = 0 the longitudinal modes have their shift for that direction. Only the lowest and the highest modes are listed, and … stands for the rest.", "Wavevectors q are in the reciprocal axes of the conventional cell.", "The remaining notes are on the crystal's structure and ground state.", "A real form can lie above another if it is made at high pressure or temperature. DFT can also misrank two forms, as r²SCAN puts rutile above anatase, and hcp Co above bcc.", "The gap in r²SCAN is typically 20 to 30% too narrow, by our tests."], "caution": "Some of these results are doubtful; see the notes after them.", "structure": {"cell": {"a": 17.154, "b": 8.56, "c": 8.904}, "sites": [["Rb", "4a", 0, 0.1457, 0], ["Rb", "8b", 0.1137, 0.4482, 0.307], ["Al", "8b", 0.1675, 0.1565, 0.6539], ["P", "4a", 0, 0.2704, 0.5912], ["P", "8b", 0.2053, 0.1687, 0.9912], ["O", "4a", 0, 0.1938, 0.4387], ["O", "4a", 0, 0.4468, 0.5887], ["O", "8b", 0.0713, 0.2108, 0.6893], ["O", "8b", 0.1541, 0.3068, 0.0186], ["O", "8b", 0.1688, 0.0195, 0.059], ["O", "8b", 0.2111, 0.3115, 0.5561], ["O", "8b", 0.2181, 0.1332, 0.8221]], "relaxed_in": "r²SCAN", "starting_structure": "a measured one from the Crystallography Open Database"}, "values": {"has_imaginary_modes": null, "highest_frequency_cm-1": 1232, "optical_frequencies_at_gamma_cm-1": [21, 46, 51, 56, 57, 61, 63, 63, 64, 67, 71, 73, 79, 84, 84, 88, 90, 92, 92, 94, 94, 99, 102, 102, 111, 121, 123, 125, 127, 128, 137, 139, 141, 144, 162, 162, 165, 167, 169, 178, 181, 201, 205, 207, 211, 220, 221, 247, 284, 303, 306, 351, 357, 378, 380, 381, 385, 391, 395, 401, 412, 418, 426, 443, 444, 451, 454, 466, 480, 482, 499, 504, 510, 516, 523, 526, 527, 577, 587, 588, 617, 645, 670, 682, 685, 694, 697, 697, 705, 712, 735, 743, 746, 939, 943, 1001, 1005, 1012, 1013, 1026, 1038, 1042, 1064, 1066, 1069, 1079, 1095, 1096, 1141, 1145, 1156, 1166, 1168, 1188, 1189, 1200, 1208], "highest_longitudinal_frequency_at_gamma_cm-1": 1232, "frequencies_at_zone_boundary_cm-1": {"q = (1, 0, 0)": [10, 40, 44, 44, 47, 53, 54, 54, 56, 62, 65, 67, 67, 69, 73, 76, 79, 80, 81, 87, 91, 92, 95, 97, 103, 107, 111, 112, 114, 119, 128, 131, 131, 135, 140, 141, 155, 159, 161, 164, 172, 173, 176, 187, 206, 209, 216, 216, 227, 237, 241, 251, 257, 348, 355, 375, 380, 381, 382, 384, 385, 391, 408, 411, 413, 418, 439, 445, 449, 454, 455, 474, 498, 501, 511, 512, 521, 528, 530, 532, 581, 584, 598, 636, 646, 647, 677, 685, 694, 696, 700, 700, 717, 744, 744, 744, 939, 1001, 1002, 1009, 1010, 1014, 1028, 1038, 1042, 1062, 1062, 1076, 1082, 1094, 1094, 1142, 1156, 1158, 1168, 1171, 1183, 1192, 1197, 1224], "q = (1, 0, 1/2)": [29, 29, 47, 47, 49, 49, 56, 56, 64, 64, 69, 69, 70, 70, 78, 78, 80, 80, 85, 85, 89, 89, 99, 99, 105, 105, 112, 112, 118, 118, 125, 125, 128, 128, 140, 140, 146, 146, 161, 161, 177, 177, 185, 185, 198, 198, 217, 217, 220, 220, 281, 281, 287, 287, 361, 361, 376, 376, 382, 382, 388, 388, 412, 412, 415, 415, 447, 447, 447, 447, 471, 471, 510, 510, 511, 511, 520, 520, 529, 529, 583, 583, 615, 615, 660, 660, 671, 671, 697, 697, 699, 699, 729, 729, 743, 743, 949, 949, 1004, 1004, 1025, 1025, 1026, 1026, 1062, 1062, 1083, 1083, 1087, 1087, 1118, 1118, 1153, 1153, 1168, 1168, 1192, 1192, 1208, 1208], "q = (0, 0, 1/2)": [30, 30, 32, 32, 46, 46, 47, 47, 64, 64, 66, 66, 69, 69, 76, 76, 81, 81, 89, 89, 90, 90, 100, 100, 103, 103, 112, 112, 120, 120, 124, 124, 129, 129, 142, 142, 154, 154, 159, 159, 166, 166, 192, 192, 201, 201, 211, 211, 236, 236, 247, 247, 318, 318, 360, 360, 367, 367, 384, 384, 384, 384, 409, 409, 419, 419, 451, 451, 465, 465, 466, 466, 494, 494, 512, 512, 520, 520, 528, 528, 589, 589, 597, 597, 671, 671, 678, 678, 695, 695, 699, 699, 725, 725, 744, 744, 940, 940, 1003, 1003, 1024, 1024, 1025, 1025, 1064, 1064, 1076, 1076, 1089, 1089, 1134, 1134, 1147, 1147, 1172, 1172, 1196, 1196, 1200, 1200], "q = (1/2, 1/2, 1/2)": [33, 33, 40, 40, 50, 50, 56, 56, 63, 63, 66, 66, 70, 70, 76, 76, 81, 81, 87, 87, 92, 92, 96, 96, 100, 100, 110, 110, 121, 121, 128, 128, 135, 135, 140, 140, 155, 155, 162, 162, 172, 172, 177, 177, 198, 198, 213, 213, 230, 230, 264, 264, 306, 306, 365, 365, 367, 367, 380, 380, 385, 385, 412, 412, 418, 418, 448, 448, 453, 453, 468, 468, 504, 504, 510, 510, 516, 516, 530, 530, 593, 593, 605, 605, 664, 664, 673, 673, 693, 693, 701, 701, 735, 735, 738, 738, 944, 944, 1003, 1003, 1024, 1024, 1027, 1027, 1059, 1059, 1077, 1077, 1084, 1084, 1130, 1130, 1135, 1135, 1175, 1175, 1203, 1203, 1210, 1210], "q = (1/2, 1/2, 0)": [36, 38, 47, 49, 54, 57, 58, 59, 63, 64, 66, 67, 70, 71, 75, 76, 79, 83, 85, 87, 90, 91, 93, 94, 100, 100, 111, 113, 114, 118, 128, 130, 134, 134, 137, 140, 145, 153, 159, 163, 167, 174, 178, 181, 201, 206, 218, 218, 233, 233, 240, 253, 299, 312, 362, 371, 373, 374, 381, 382, 389, 391, 404, 411, 430, 430, 439, 440, 449, 452, 466, 470, 494, 499, 510, 514, 516, 516, 528, 534, 583, 584, 615, 616, 647, 654, 685, 685, 692, 693, 699, 702, 726, 729, 748, 748, 944, 950, 1002, 1006, 1012, 1012, 1040, 1041, 1045, 1057, 1066, 1077, 1082, 1086, 1116, 1120, 1150, 1152, 1166, 1182, 1196, 1200, 1210, 1228]}, "dispersion_cm-1": {"(ζ, 0, 0)": {"ζ = 0": [0, 0, 0, 21, 45, 51, 56, 57, 61, 63, 63, 64, 69, 71, 73, 79, 83, "…", 1168, 1188, 1189, 1199, 1222], "ζ = 1/2*": [15, 24, 27, 49, 50, 53, 53, 56, 58, 63, 65, 67, 68, 69, 70, 75, "…", 1169, 1185, 1191, 1198, 1223], "ζ = 1": [10, 40, 44, 44, 47, 53, 54, 54, 56, 62, 65, 67, 67, 69, 73, 76, "…", 1171, 1183, 1192, 1197, 1224]}, "(0, ζ, 0)": {"ζ = 0": [0, 0, 0, 21, 45, 51, 56, 57, 61, 63, 63, 66, 67, 71, 73, 80, 83, "…", 1178, 1189, 1199, 1208, 1232], "ζ = 1/2*": [39, 41, 44, 47, 52, 54, 56, 61, 62, 64, 65, 69, 70, 72, 76, "…", 1182, 1195, 1201, 1209, 1228], "ζ = 1": [10, 40, 44, 44, 47, 53, 54, 54, 56, 62, 65, 67, 67, 69, 73, 76, "…", 1171, 1183, 1192, 1197, 1224]}, "(0, 0, ζ)": {"ζ = 0": [0, 0, 0, 21, 45, 53, 56, 57, 61, 63, 64, 64, 67, 71, 73, 79, 84, "…", 1175, 1188, 1189, 1203, 1208], "ζ = 1/4*": [17, 23, 36, 42, 46, 52, 53, 57, 58, 61, 64, 64, 67, 68, 76, "…", 1174, 1191, 1192, 1201, 1206], "ζ = 1/2": [30, 30, 32, 32, 46, 46, 47, 47, 64, 64, 66, 66, 69, 69, 76, 76, 81, 81, 89, 89, 90, 90, 100, 100, 103, 103, 112, 112, 120, 120, "…", 1134, 1134, 1147, 1147, 1172, 1172, 1196, 1196, 1200, 1200]}}, "density_of_states": {"bin_width_cm-1": 100, "percent_of_modes": [20, 17, 7, 8, 9, 8, 7, 4, 0, 2, 10, 6, 2]}, "mean_frequency_cm-1": 461, "mean_frequency_by_element_cm-1": {"Rb": 77, "Al": 490, "P": 645, "O": 506}, "debye_temperature_of_the_mean_frequency_K": 884, "widest_gap_cm-1": 189, "branch_groups": [{"branches": 80, "range_cm-1": [0, 546], "kinetic_energy_percent": {"O": 59, "Rb": 22}}, {"branches": 4, "range_cm-1": [577, 636], "kinetic_energy_percent": {"O": 61, "P": 34}}, {"branches": 8, "range_cm-1": [645, 705], "kinetic_energy_percent": {"O": 40, "Al": 35, "P": 25}}, {"branches": 4, "range_cm-1": [712, 750], "kinetic_energy_percent": {"O": 40, "Al": 32, "P": 29}}, {"branches": 18, "range_cm-1": [939, 1159], "kinetic_energy_percent": {"O": 77, "P": 20}}, {"branches": 6, "range_cm-1": [1166, 1232], "kinetic_energy_percent": {"O": 57, "P": 42}}], "zero_point_energy_meV_per_atom": 85.7, "vibrational_free_energy_meV_per_atom": {"50 K": 85, "100 K": 82, "200 K": 70, "298 K": 50, "600 K": -40, "1000 K": -213}, "vibrational_entropy_J_per_K_mol_atoms": {"50 K": 3.2, "100 K": 8.0, "200 K": 15.7, "298 K": 21.8, "600 K": 35.3, "1000 K": 46.9}, "isochoric_heat_capacity_J_per_K_mol_atoms": {"50 K": 5.1, "100 K": 8.9, "200 K": 13.6, "298 K": 16.8, "600 K": 21.6, "1000 K": 23.6}, "isochoric_specific_heat_at_298_K_J_per_g_K": 0.563, "mean_on_site_force_constant_N_per_m": {"Rb": 35, "Al": 474, "P": 1049, "O": 369}, "rms_displacement_along_one_axis_at_298_K_Å": null, "rms_displacement_along_one_axis_at_0_K_Å": null, "rms_displacement_by_axis_at_298_K_Å": null}, "ground_state": {"method": "r²SCAN", "program": "dft", "energy_above_hull_meV_per_atom": 6, "magnetic_order": "none"}, "notes_on_the_results": {"notes": ["The mode of 10 cm⁻¹ at the zone-boundary point q = (1, 0, 0) is within the calculation's noise of zero, and so might be imaginary.", "The zone's boundary is listed only where a wave doubles the cell. The softest mode there has 93% of its kinetic energy on O. O moves furthest.", "A mode at Γ or on the zone's boundary is too soft, beside the calculation's noise, to be sure of its frequency or that it's real, so the displacements are unsettled and may be far off, and the sums at 50 to 200 K are less sure than the rest.", "The remaining notes are on the crystal's structure and ground state.", "The crystal lies 6 meV per atom above another structure of this formula, one built by analogy with a form of Tl₃Al₂P₃O₁₂, in space group Pnma."]}, "run_times": {"this_property": ["r²SCAN single point, 281 runs: from 10 s (40 atoms, 32 k-points) to 1.8 min (80 atoms, 16 k-points) on 16 vCPUs, summing to 2.6 h.", "r²SCAN DFPT permittivity and Born charges with their ground state (40 atoms, 3×3×3 k-mesh, further k-points of its own for the field's response): 36 s on 16 vCPUs (AMD EPYC).", "phonopy, phonon spectrum and thermal properties from given force constants (40 atoms): 10 s on 4 vCPUs (AMD EPYC).", "phonopy, phonon density of states from given force constants (40 atoms): 4 s on 4 vCPUs (AMD EPYC).", "phonopy, phonon dispersion from given force constants (40 atoms): 2 s on 4 vCPUs (AMD EPYC).", "Together these used 41 vCPU-hours."]}}